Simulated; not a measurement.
{"formula": "Hf3ZrO8", "space_group": "P-1", "property": "surface energy and band edges", "of": {"face": "(1 0 -2)", "termination": "4 O, with 2 O at 0.14 Å beneath it as cut"}, "method": {"name": "r²SCAN on a slab, with HSE06 for the band edges that are marked so", "program": "dft", "known_error": "In our tests on ten faces, ionisation energies were on average 0.4 eV off in HSE06 and 0.8 in r²SCAN, and up to 1.1 and 1.7 too low (MgO), and seven faces' affinities 0.3 and 0.4 eV off on average, and up to 0.9 and 1.2; the surface energy is untested."}, "notes": ["The band edges are the crystal's own, and leave out the face's states in the gap.", "The cut breaks 13.0 Hf–O (2.05 to 2.24 Å) and 2.6 Zr–O (2.06 Å) bonds per nm², for the two new faces together.", "The slab is bare and stoichiometric. A learned potential (PET-OMat) chose its cut and starting positions, from which r²SCAN relaxed it, with its middle held. A reconstruction may have been missed.", "The values leave out spin–orbit coupling.", "The remaining notes are on the crystal's structure and ground state.", "The gap in r²SCAN is typically 20 to 30% too narrow, by our tests."], "values": {"surface_energy_J_per_m2": 1.59, "ionisation_energy_eV": 6.27, "electron_affinity_eV": 1.83, "ionisation_energy_hse06_eV": 6.94, "electron_affinity_hse06_eV": 1.43, "gap_at_face_eV": 4.22, "filled_surface_states_above_valence_top_eV": 0.21, "tensile_surface_stress_averaged_over_directions_N_per_m": 0.2, "outer_atoms_move_out_from_slab_middle_A": {"O": -0.08}}, "structure": {"cell": {"a": 5.124, "b": 5.304, "c": 10.385, "alpha": 89.94, "beta": 89.92, "gamma": 80.54}, "sites": [["Hf", "2i", 0.2232, 0.2082, 0.4791], ["Hf", "2i", 0.2236, 0.2084, 0.9794], ["Hf", "2i", 0.2244, 0.7089, 0.7712], ["Zr", "2i", 0.224, 0.7088, 0.2711], ["O", "2i", 0.0497, 0.9791, 0.1281], ["O", "2i", 0.0504, 0.4769, 0.1206], ["O", "2i", 0.0526, 0.9777, 0.6284], ["O", "2i", 0.0536, 0.4797, 0.6207], ["O", "2i", 0.4289, 0.3458, 0.8335], ["O", "2i", 0.4303, 0.342, 0.3333], ["O", "2i", 0.4306, 0.844, 0.4175], ["O", "2i", 0.4314, 0.8451, 0.9164]], "relaxed_in": "r²SCAN", "starting_structure": "an ordered model of a disordered alloy, made by putting other elements into a structure from the Materials Project or the Crystallography Open Database and relaxing it with the learned potential PET-OMat", "slab": {"atoms": 120, "thickness_A": 18.1, "surface_cell": {"a": 5.3, "b": 14.6, "gamma": 83.3}}}, "ground_state": {"method": "r²SCAN", "program": "dft", "energy_above_hull_meV_per_atom": 0, "magnetic_order": "none"}, "run_times": {"this_property": ["The learned potential PET-OMat, first guess at the structure, which DFT may not use (24 atoms): 13 s on 4 vCPUs (AMD EPYC).", "The learned potential PET-OMat, screening and relaxations of candidate slabs, 4 runs: from 62 s (at most 128 atoms, 1 face) to 5.4 min (at most 128 atoms, 19 faces) on 16 vCPUs, summing to 11 min.", "r²SCAN relaxation in a fixed cell, 6 runs (cell with vacuum): from 44 s (72 atoms, 8 k-points, 6 steps) to 2.9 min (120 atoms, 8 k-points, 8 steps) on 16 vCPUs (AMD EPYC), summing to 9.7 min.", "r²SCAN single point, 12 runs: from 9 s (24 atoms, 56 k-points) to 78 s (120 atoms, 8 k-points, cell with vacuum) on 16 vCPUs (AMD EPYC), summing to 6.9 min.", "r²SCAN single point with band energies, 3 runs (cell with vacuum): from 2.6 min (120 atoms, 8 k-points, bands at 22 k-points) to 2.9 min (144 atoms, 6 k-points, bands at 17 k-points) on 16 vCPUs (AMD EPYC), summing to 8.2 min.", "r²SCAN single point with band energies, 2 runs (24 atoms, bands at 1 k-point): 13 s (18 k-points) and 16 s (24 k-points) on 4 vCPUs (AMD EPYC).", "HSE06 single point with band energies (24 atoms, 18 k-points, bands at 2 k-points): 26 s on 16 vCPUs (AMD EPYC).", "HSE06 single point (96 atoms, 2 k-points, cell with vacuum): 68 min on 32 vCPUs (AMD EPYC).", "HSE06 single point, 2 runs (72 atoms, 3 k-points, cell with vacuum): 94 min to 1.7 h each on 16 vCPUs (AMD EPYC).", "Together these used 98 vCPU-hours.", "These runs were for 3 cuts of its faces together."]}}